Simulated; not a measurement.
{"formula": "YbS", "space_group": "Fm-3m", "property": "relaxed structure and ground state", "method": {"name": "SCAN", "program": "VASP 6.6.1", "in_general": "The crystal is relaxed with density functional theory in VASP, a plane-wave PAW code, using SCAN, a meta-GGA functional, with spin. DFT starts from a learned potential's guess (PET-MAD or PET-OMat) where that lies near the starting structure, and from the starting structure too where the guess goes far. A few collinear magnetic orders are tried wherever a moment survives, and the relaxation keeps the starting symmetry unless such an order lowers it. All this is at 0 K, for perfectly ordered crystals, without zero-point energy, spin–orbit coupling, a Hubbard U or long-range dispersion forces. VASP gives the energies, forces and stresses, and our own optimiser moves the atoms and the cell, with the stress corrected for the finite cutoff."}, "caution": "Some of these results are doubtful; see the notes after them.", "structure": {"cell": {"a": 5.522}, "sites": [["Yb", "4a", 0, 0, 0], ["S", "4b", 0.5, 0.5, 0.5]], "relaxed_in": "SCAN", "starting_structure": "a measured one from the Crystallography Open Database", "before_relaxation": {"space_group": "Fm-3m", "cell": {"a": 5.677}, "sites": [["Yb", "4a", 0, 0, 0], ["S", "4b", 0.5, 0.5, 0.5]]}}, "values": {"volume_Å3_per_atom": 21.05, "density_g_per_cm3": 8.09, "formation_energy_eV_per_atom": -2.421, "band_gap_eV": 0.0, "magnetic_order": "none"}, "measured": ["Measured at an unlisted temperature: a = 5.677 Å (Valence Instab. Relat. Narrow-Band Phenom., Proc. Int. Conf., page 61, 1977; COD 1538573). The relaxed volume is 8.0% smaller."], "notes_on_the_results": {"notes": ["Relaxed YbS: space group Fm-3m, 2 atoms in the primitive cell, 21.05 Å³ per atom, 8.09 g/cm³", "Neighbours: Yb has 6 S at 2.76 Å [YbS₆ octahedron]. S has 6 Yb at 2.76 Å. The shortest Yb–Yb distance is 3.90 Å.", "Formation energy: −2.421 eV per atom, from fcc Yb (space group Fm-3m) and orthorhombic S₈ (space group Fddd).", "Magnetism: no moments. No lower state came from starting with parallel spins. The first, coarse run had moments, which died in the relaxation.", "Band gap (SCAN): none, as the valence and conduction bands overlap, by at least 0.15 eV. The density of states at the Fermi level, averaged over about 0.1 eV, is 0.51 per eV per atom. But SCAN puts ytterbium's filled 4f states too high, which often closes a gap. The electrons here nearly fill whole bands, so the real crystal may well be a semiconductor."], "on_the_method": {"caveats": ["The density of states at the Fermi level, averaged over about 0.1 eV, is 0.51 per eV per atom. But SCAN puts ytterbium's filled 4f states too high, which often closes a gap."]}}, "run_times": {"this_calculation": ["VASP, SCAN single point, 3 runs (2 atoms, light settings): from 37 s (1,024 k-points) to 54 s (1,024 k-points, spin-polarised) on 4 vCPUs (AMD EPYC), summing to 2.2 min.", "The learned potential PET-OMat, finite-difference Hessian to precondition DFT's relaxation, 3 runs (2 atoms): 7 to 8 s each on 4 vCPUs, summing to 23 s.", "VASP, SCAN relaxation, 3 runs (2 atoms): from 4.3 min (14×14×14 k-mesh, 3 steps) to 19 min (1,024 k-points, spin-polarised, 5 steps) on 4 vCPUs (AMD EPYC), summing to 37 min.", "VASP, SCAN single point with band energies (2 atoms, 1,024 k-points, bands at 108 k-points): 97 s on 4 vCPUs (AMD EPYC).", "Together these used 2.8 vCPU-hours."]}}